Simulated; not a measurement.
{"material": "monolayer Bi₂Te₃ on RuO₂(110)", "family": "contacts to monolayer semiconductors", "design": {"channel": "Bi2Te3", "contact": "RuO2", "face": null}, "system": "monolayer Bi₂Te₃ on RuO₂(110)", "channel": "Bi₂Te₃", "contact": "RuO₂", "contact_structure": "rutile", "contact_face": "(110)", "method": "One unstrained sheet on a slab of the contact, relaxed in r²SCAN+rVV10 by our DFT code, with 0.1 eV of Gaussian smearing, from a structure that the learned potential PET-MAD had chosen and relaxed. The Fermi level and the electrostatic potential are from r²SCAN+rVV10 single points in our DFT code. The work of separation is from r²SCAN+rVV10 single points on the whole and its two parts, in our DFT code. The free sheet's HSE06 band edges, from our DFT code, with spin–orbit shifts from HSE06 runs with and without the coupling in our DFT code, are placed by the electrostatic potential at the sheet's innermost atoms. The values are the cells' weighted mean. The check against measurements used spin–orbit shifts from r²SCAN+rVV10 in VASP, and wasn't repeated with the shifts that are used here.", "check_against_measurements": {"summary": "Against published spectra of 18 monolayers on clean conductors (such as those of Bruix et al.), hole barriers were 0.20 eV off (root mean square, and 0.64 at worst), and the change from one channel to another 0.13 eV off, while three monolayer transistors' electron barriers (Xing et al. and Liu et al.) were 0.16 to 0.63 eV under the calculated ones. The change from one contact to another is much less sure: in those spectra it was 0.23 eV off, no better than predicting no change (0.20), and in devices, mostly of thicker flakes that were calculated as one sheet, it was 0.34 eV off against 0.42, a gain that rests on one laboratory's series, with only 5 of 14 large calculated changes measured at half their size or more. One more measured contact gave no result, as its relaxation didn't settle. A later comparison, with one spectrum each of MoSSe, WSSe, PtTe₂, phosphorene, arsenene and PbI₂ (such as that of Sakano et al.), was worse: their hole barriers were 0.38 eV off (0.73 for phosphorene), and a change of channel 0.41 eV, against 0.73 for predicting none. Beyond those, only the dichalcogenides of Mo and W, PtSe₂, InSe and GaSe were compared. The other properties, the metallic compounds and most of the other contacts weren't.", "properties": {"electron barrier": {"bar": "missed, with an error of 0.23 eV in a change of contact in spectra, against 0.20 for predicting no change, though it met the bar in devices and, over all the spectra, for a change of channel", "least_change_taken_as_resolved": "0.45 eV"}, "hole barrier": {"bar": "missed, with an error of 0.23 eV in a change of contact in spectra, against 0.20 for predicting no change, though it met the bar in devices and, over all the spectra, for a change of channel", "least_change_taken_as_resolved": "0.45 eV"}}, "failed": {"a barrier's change between two contacts, against spectra": "an error in a change of 0.23 eV, against a bar of 0.40 and 0.20 for predicting no change, though it beat that against devices"}}, "limits": "This is an ideal, clean and static contact to an undoped sheet, unlike a metal that is evaporated straight onto one. The free sheet's edges are moved rigidly, which leaves out the contact's screening of the gap and the mixing of their states. Barriers read from transistors can be far lower. Only pure Fe, Co and Ni have spin, and no charge density wave is looked for, though a contact's free top layer can relax into one. The sheet can shift one thin slab's work function by up to about 0.3 eV.", "caution": "Some of these results are doubtful; see the notes after them.", "definitions": "The electron barrier is the sheet's conduction edge less the Fermi level, and the hole barrier the Fermi level less its valence edge. The spacing is between the two facing planes of atoms. The work of separation parts the two without letting either relax.", "free_sheet": {"structure": "quintuple layer", "lattice_A": [4.372, 4.372], "ionisation_energy_eV": 5.577, "electron_affinity_eV": 5.139}, "values": {"electron_barrier_eV": -0.47, "hole_barrier_eV": 0.907, "work_function_of_slab_underside_eV": 5.496, "vacuum_level_change_on_adding_sheet_eV": -0.781, "rigid_work_of_separation_J_per_m2": 0.539, "spacing_between_outer_planes_A": 2.021}, "cells": [{"contact_thickness": "9 planes", "contact_strains": [0.0278, -0.0144], "area_A2": 99.32, "weight": 0.5, "values": {"electron_barrier_eV": -0.523, "hole_barrier_eV": 0.961, "work_function_of_slab_underside_eV": 5.496, "vacuum_level_change_on_adding_sheet_eV": -0.831, "rigid_work_of_separation_J_per_m2": 0.565, "spacing_between_outer_planes_A": 1.984}, "largest_force_eV_per_A": 0.032, "structure_from_learned_potential": {"cell_A": [[-8.744, 0.0, 0.0], [2.186, -11.359, 0.0], [0.0, 0.0, 32.319]], "symbols": ["Bi", "Bi", "Te", "Te", "Te", "Bi", "Bi", "Te", "Te", "Te", "Bi", "Bi", "Te", "Te", "Te", "Bi", "Bi", "Te", "Te", "Te", "Bi", "Bi", "Te", "Te", "Te", "Bi", "Bi", "Te", "Te", "Te", "O", "O", "O", "O", "O", "O", "O", "O", "O", "O", "O", "O", "O", "O", "O", "Ru", "Ru", "Ru", "Ru", "Ru", "Ru", "Ru", "Ru", "Ru", "Ru", "O", "O", "O", "O", "O", "O", "O", "O", "O", "O", "O", "O", "O", "O", "O", "O", "O", "O", "O", "O", "Ru", "Ru", "Ru", "Ru", "Ru", "Ru", "Ru", "Ru", "Ru", "Ru", "O", "O", "O", "O", "O", "O", "O", "O", "O", "O", "O", "O", "O", "O", "O", "O", "O", "O", "O", "O", "Ru", "Ru", "Ru", "Ru", "Ru", "Ru", "Ru", "Ru", "Ru", "Ru", "O", "O", "O", "O", "O"], "positions_A": [[-4.026, -8.908, 23.548], [-4.012, -6.41, 19.284], [-1.881, -7.661, 21.516], [-4.075, -8.95, 17.466], [-4.029, -6.406, 25.297], [-6.225, -5.16, 23.586], [-6.192, -2.62, 19.393], [-4.065, -3.973, 21.495], [-6.266, -5.199, 17.678], [-6.226, -2.567, 25.256], [0.336, -8.882, 23.537], [0.355, -6.292, 19.501], [2.576, -7.625, 21.504], [0.357, -8.832, 17.675], [0.317, -6.381, 25.319], [-1.857, -5.156, 23.551], [-1.884, -2.588, 19.539], [0.348, -3.833, 21.495], [-1.75, -5.006, 17.755], [-1.861, -2.588, 25.258], [-4.025, -1.344, 23.516], [-4.043, 1.18, 19.314], [-1.88, 0.028, 21.45], [-4.014, -1.324, 17.631], [-4.019, 1.159, 25.248], [0.33, -1.303, 23.575], [0.404, 1.176, 19.371], [2.527, -0.089, 21.412], [0.277, -1.41, 17.863], [0.322, 1.198, 25.287], [-0.083, -9.184, 15.67], [-2.238, -6.843, 15.57], [0.074, 0.043, 15.557], [-4.353, -4.504, 15.592], [-6.537, -2.275, 15.578], [-2.408, -0.31, 14.446], [-2.422, -9.39, 14.426], [-0.241, -2.567, 14.474], [-4.639, -7.102, 14.449], [-6.806, -4.832, 14.436], [-6.331, -8.786, 14.47], [0.233, -6.524, 14.482], [-4.1, -11.071, 14.445], [-1.944, -4.257, 14.443], [-4.118, -1.983, 14.41], [1.123, -10.253, 14.427], [-1.131, -7.931, 14.434], [-7.624, -1.14, 14.444], [-3.302, -5.679, 14.456], [-5.462, -3.402, 14.456], [-4.355, -0.008, 14.34], [-4.369, -9.088, 14.388], [-2.181, -2.281, 14.331], [-6.567, -6.809, 14.338], [-0.005, -4.543, 14.338], [0.0, -9.087, 13.19], [-2.186, -6.815, 13.19], [0.0, 0.0, 13.19], [-4.372, -4.544, 13.19], [-6.558, -2.272, 13.19], [-6.558, -6.815, 12.464], [0.0, -4.544, 12.464], [-4.372, -9.087, 12.464], [-2.186, -2.272, 12.464], [-4.372, 0.0, 12.464], [-6.8, -9.339, 11.254], [-0.242, -7.067, 11.254], [-6.8, -0.252, 11.254], [-2.428, -4.795, 11.254], [-4.614, -2.524, 11.254], [-4.13, -6.564, 11.254], [-6.316, -4.292, 11.254], [-1.944, -8.835, 11.254], [0.242, -2.02, 11.254], [0.242, -11.107, 11.254], [-5.465, -7.951, 11.25], [1.093, -5.68, 11.25], [-3.279, -10.223, 11.25], [-1.093, -3.408, 11.25], [-3.279, -1.136, 11.25], [0.0, -9.087, 11.25], [-2.186, -6.815, 11.25], [0.0, 0.0, 11.25], [-4.372, -4.544, 11.25], [-6.558, -2.272, 11.25], [-6.558, -6.815, 10.007], [0.0, -4.544, 10.007], [-4.372, -9.087, 10.007], [-2.186, -2.272, 10.007], [-4.372, 0.0, 10.007], [-4.372, -4.544, 9.343], [-6.558, -2.272, 9.343], [-2.186, -6.815, 9.343], [0.0, 0.0, 9.343], [0.0, -9.087, 9.343], [-4.614, -7.067, 8.026], [-6.8, -4.795, 8.026], [-2.428, -9.339, 8.026], [-0.242, -2.524, 8.026], [-2.428, -0.252, 8.026], [-1.944, -4.292, 8.026], [-4.13, -2.02, 8.026], [0.242, -6.564, 8.026], [-4.13, -11.107, 8.026], [-6.316, -8.835, 8.026], [-3.279, -5.68, 8.096], [-5.465, -3.408, 8.096], [-1.093, -7.951, 8.096], [-7.651, -1.136, 8.096], [1.093, -10.223, 8.096], [-6.558, -6.815, 8.096], [0.0, -4.544, 8.096], [-4.372, -9.087, 8.096], [-2.186, -2.272, 8.096], [-4.372, 0.0, 8.096], [-4.372, -4.544, 7.0], [-6.558, -2.272, 7.0], [-2.186, -6.815, 7.0], [0.0, 0.0, 7.0], [0.0, -9.087, 7.0]]}, "structure_after_dft": {"cell_A": [[-8.744, 0.0, 0.0], [2.186, -11.359, 0.0], [0.0, 0.0, 32.319]], "symbols": ["Bi", "Bi", "Te", "Te", "Te", "Bi", "Bi", "Te", "Te", "Te", "Bi", "Bi", "Te", "Te", "Te", "Bi", "Bi", "Te", "Te", "Te", "Bi", "Bi", "Te", "Te", "Te", "Bi", "Bi", "Te", "Te", "Te", "O", "O", "O", "O", "O", "O", "O", "O", "O", "O", "O", "O", "O", "O", "O", "Ru", "Ru", "Ru", "Ru", "Ru", "Ru", "Ru", "Ru", "Ru", "Ru", "O", "O", "O", "O", "O", "O", "O", "O", "O", "O", "O", "O", "O", "O", "O", "O", "O", "O", "O", "O", "Ru", "Ru", "Ru", "Ru", "Ru", "Ru", "Ru", "Ru", "Ru", "Ru", "O", "O", "O", "O", "O", "O", "O", "O", "O", "O", "O", "O", "O", "O", "O", "O", "O", "O", "O", "O", "Ru", "Ru", "Ru", "Ru", "Ru", "Ru", "Ru", "Ru", "Ru", "Ru", "O", "O", "O", "O", "O"], "positions_A": [[-4.044, -9.077, 23.4], [-4.024, -6.607, 19.198], [-1.899, -7.838, 21.404], [-4.096, -9.118, 17.381], [-4.055, -6.613, 25.168], [-6.24, -5.367, 23.444], [-6.218, -2.834, 19.249], [-4.112, -4.152, 21.39], [-6.234, -5.419, 17.494], [-6.263, -2.782, 25.133], [0.303, -9.077, 23.413], [0.377, -6.409, 19.384], [2.544, -7.847, 21.373], [0.269, -9.006, 17.668], [0.282, -6.576, 25.171], [-1.885, -5.355, 23.408], [-1.878, -2.807, 19.467], [0.337, -4.028, 21.418], [-1.755, -5.2, 17.652], [-1.907, -2.78, 25.142], [-4.049, -1.538, 23.412], [-4.099, 0.932, 19.288], [-1.918, -0.17, 21.349], [-4.013, -1.511, 17.558], [-4.058, 0.965, 25.121], [0.293, -1.486, 23.504], [0.388, 0.937, 19.244], [2.46, -0.31, 21.292], [0.232, -1.642, 17.742], [0.298, 1.018, 25.162], [-0.026, -9.131, 15.639], [-2.259, -6.869, 15.575], [0.069, 0.048, 15.569], [-4.368, -4.517, 15.669], [-6.534, -2.259, 15.542], [-2.408, -0.288, 14.442], [-2.415, -9.378, 14.43], [-0.238, -2.554, 14.459], [-4.629, -7.091, 14.446], [-6.799, -4.818, 14.413], [-6.326, -8.8, 14.46], [0.22, -6.528, 14.47], [-4.104, -11.078, 14.44], [-1.96, -4.265, 14.431], [-4.13, -2.002, 14.391], [1.13, -10.247, 14.425], [-1.136, -7.925, 14.441], [-7.622, -1.129, 14.439], [-3.317, -5.67, 14.459], [-5.451, -3.427, 14.45], [-4.361, -0.011, 14.341], [-4.367, -9.088, 14.414], [-2.186, -2.276, 14.333], [-6.564, -6.807, 14.349], [-0.01, -4.542, 14.343], [0.0, -9.087, 13.192], [-2.186, -6.815, 13.192], [0.0, 0.0, 13.192], [-4.372, -4.544, 13.192], [-6.558, -2.272, 13.192], [-6.558, -6.815, 12.474], [0.0, -4.544, 12.474], [-4.372, -9.087, 12.474], [-2.186, -2.272, 12.474], [-4.372, 0.0, 12.474], [-6.8, -9.339, 11.27], [-0.242, -7.067, 11.27], [-6.8, -0.252, 11.27], [-2.428, -4.795, 11.27], [-4.614, -2.524, 11.27], [-4.13, -6.564, 11.27], [-6.316, -4.292, 11.27], [-1.944, -8.835, 11.27], [0.242, -2.02, 11.27], [0.242, -11.107, 11.27], [-5.465, -7.951, 11.27], [1.093, -5.68, 11.27], [-3.279, -10.223, 11.27], [-1.093, -3.408, 11.27], [-3.279, -1.136, 11.27], [0.0, -9.087, 11.27], [-2.186, -6.815, 11.27], [0.0, 0.0, 11.27], [-4.372, -4.544, 11.27], [-6.558, -2.272, 11.27], [-6.558, -6.815, 10.031], [0.0, -4.544, 10.031], [-4.372, -9.087, 10.031], [-2.186, -2.272, 10.031], [-4.372, 0.0, 10.031], [-4.372, -4.544, 9.382], [-6.558, -2.272, 9.382], [-2.186, -6.815, 9.382], [0.0, 0.0, 9.382], [0.0, -9.087, 9.382], [-4.614, -7.067, 8.066], [-6.8, -4.795, 8.066], [-2.428, -9.339, 8.066], [-0.242, -2.524, 8.066], [-2.428, -0.252, 8.066], [-1.944, -4.292, 8.066], [-4.13, -2.02, 8.066], [0.242, -6.564, 8.066], [-4.13, -11.107, 8.066], [-6.316, -8.835, 8.066], [-3.279, -5.68, 8.132], [-5.465, -3.408, 8.132], [-1.093, -7.951, 8.132], [-7.651, -1.136, 8.132], [1.093, -10.223, 8.132], [-6.558, -6.815, 8.132], [0.0, -4.544, 8.132], [-4.372, -9.087, 8.132], [-2.186, -2.272, 8.132], [-4.372, 0.0, 8.132], [-4.372, -4.544, 7.051], [-6.558, -2.272, 7.051], [-2.186, -6.815, 7.051], [0.0, 0.0, 7.051], [0.0, -9.087, 7.051]]}}, {"contact_thickness": "12 planes", "contact_strains": [0.0278, -0.0144], "area_A2": 99.32, "weight": 0.5, "values": {"electron_barrier_eV": -0.416, "hole_barrier_eV": 0.853, "work_function_of_slab_underside_eV": 5.496, "vacuum_level_change_on_adding_sheet_eV": -0.73, "rigid_work_of_separation_J_per_m2": 0.513, "spacing_between_outer_planes_A": 2.059}, "largest_force_eV_per_A": 0.027, "structure_from_learned_potential": {"cell_A": [[-8.744, 0.0, 0.0], [2.186, -11.359, 0.0], [0.0, 0.0, 35.472]], "symbols": ["Bi", "Bi", "Te", "Te", "Te", "Bi", "Bi", "Te", "Te", "Te", "Bi", "Bi", "Te", "Te", "Te", "Bi", "Bi", "Te", "Te", "Te", "Bi", "Bi", "Te", "Te", "Te", "Bi", "Bi", "Te", "Te", "Te", "O", "O", "O", "O", "O", "O", "O", "O", "O", "O", "O", "O", "O", "O", "O", "Ru", "Ru", "Ru", "Ru", "Ru", "Ru", "Ru", "Ru", "Ru", "Ru", "O", "O", "O", "O", "O", "O", "O", "O", "O", "O", "O", "O", "O", "O", "O", "O", "O", "O", "O", "O", "Ru", "Ru", "Ru", "Ru", "Ru", "Ru", "Ru", "Ru", "Ru", "Ru", "O", "O", "O", "O", "O", "O", "O", "O", "O", "O", "O", "O", "O", "O", "O", "O", "O", "O", "O", "O", "Ru", "Ru", "Ru", "Ru", "Ru", "Ru", "Ru", "Ru", "Ru", "Ru", "O", "O", "O", "O", "O", "O", "O", "O", "O", "O", "O", "O", "O", "O", "O", "O", "O", "O", "O", "O", "Ru", "Ru", "Ru", "Ru", "Ru", "Ru", "Ru", "Ru", "Ru", "Ru", "O", "O", "O", "O", "O"], "positions_A": [[-10.59, -9.688, 26.742], [-10.56, -7.148, 22.546], [-8.431, -8.502, 24.649], [-10.637, -9.726, 20.835], [-10.599, -7.094, 28.41], [-12.785, -5.829, 26.723], [-12.716, -3.353, 22.53], [-10.586, -4.616, 24.567], [-12.835, -5.937, 21.017], [-12.79, -3.33, 28.44], [-6.221, -9.686, 26.703], [-6.252, -7.119, 22.691], [-4.019, -8.361, 24.648], [-6.117, -9.538, 20.908], [-6.229, -7.118, 28.41], [-8.396, -5.875, 26.673], [-8.414, -3.348, 22.46], [-6.252, -4.502, 24.602], [-8.384, -5.854, 20.779], [-8.386, -3.369, 28.401], [-10.58, -2.079, 26.701], [-10.567, 0.419, 22.437], [-8.435, -0.833, 24.668], [-10.636, -2.122, 20.621], [-10.58, 0.424, 28.449], [-6.217, -2.053, 26.689], [-6.2, 0.533, 22.657], [-3.977, -0.792, 24.658], [-6.197, -2.004, 20.824], [-6.234, 0.446, 28.472], [0.02, -9.046, 18.742], [-2.166, -6.819, 18.728], [-0.051, -0.026, 18.72], [-4.298, -4.501, 18.706], [-6.642, -2.369, 18.818], [-2.453, -0.287, 17.601], [-2.434, -9.376, 17.588], [-0.236, -2.574, 17.578], [-4.613, -7.111, 17.625], [-6.781, -4.854, 17.597], [-6.316, -8.8, 17.594], [0.254, -6.527, 17.562], [-4.139, -11.068, 17.634], [-1.915, -4.256, 17.596], [-4.145, -1.97, 17.622], [1.07, -10.223, 17.607], [-1.09, -7.946, 17.606], [-7.69, -1.116, 17.584], [-3.253, -5.684, 17.594], [-5.436, -3.437, 17.577], [-4.382, 0.006, 17.489], [-4.377, -9.087, 17.488], [-2.183, -2.273, 17.539], [-6.554, -6.825, 17.482], [0.017, -4.551, 17.492], [0.0, -9.087, 16.338], [-2.186, -6.815, 16.338], [0.0, 0.0, 16.338], [-4.372, -4.544, 16.338], [-6.558, -2.272, 16.338], [-6.558, -6.815, 15.617], [0.0, -4.544, 15.617], [-4.372, -9.087, 15.617], [-2.186, -2.272, 15.617], [-4.372, 0.0, 15.617], [-6.8, -9.339, 14.403], [-0.242, -7.067, 14.403], [-6.8, -0.252, 14.403], [-2.428, -4.795, 14.403], [-4.614, -2.524, 14.403], [-4.13, -6.564, 14.403], [-6.316, -4.292, 14.403], [-1.944, -8.835, 14.403], [0.242, -2.02, 14.403], [0.242, -11.107, 14.403], [-5.465, -7.951, 14.407], [1.093, -5.68, 14.407], [-3.279, -10.223, 14.407], [-1.093, -3.408, 14.407], [-3.279, -1.136, 14.407], [0.0, -9.087, 14.407], [-2.186, -6.815, 14.407], [0.0, 0.0, 14.407], [-4.372, -4.544, 14.407], [-6.558, -2.272, 14.407], [-6.558, -6.815, 13.19], [0.0, -4.544, 13.19], [-4.372, -9.087, 13.19], [-2.186, -2.272, 13.19], [-4.372, 0.0, 13.19], [-4.372, -4.544, 12.464], [-6.558, -2.272, 12.464], [-2.186, -6.815, 12.464], [0.0, 0.0, 12.464], [0.0, -9.087, 12.464], [-4.614, -7.067, 11.254], [-6.8, -4.795, 11.254], [-2.428, -9.339, 11.254], [-0.242, -2.524, 11.254], [-2.428, -0.252, 11.254], [-1.944, -4.292, 11.254], [-4.13, -2.02, 11.254], [0.242, -6.564, 11.254], [-4.13, -11.107, 11.254], [-6.316, -8.835, 11.254], [-3.279, -5.68, 11.246], [-5.465, -3.408, 11.246], [-1.093, -7.951, 11.246], [-7.651, -1.136, 11.246], [1.093, -10.223, 11.246], [-6.558, -6.815, 11.246], [0.0, -4.544, 11.246], [-4.372, -9.087, 11.246], [-2.186, -2.272, 11.246], [-4.372, 0.0, 11.246], [-4.372, -4.544, 10.008], [-6.558, -2.272, 10.008], [-2.186, -6.815, 10.008], [0.0, 0.0, 10.008], [0.0, -9.087, 10.008], [-2.186, -2.272, 9.342], [-2.186, -11.359, 9.342], [0.0, -4.544, 9.342], [-4.372, -9.087, 9.342], [-6.558, -6.815, 9.342], [-2.428, -4.795, 8.027], [-4.614, -2.524, 8.027], [-0.242, -7.067, 8.027], [-6.8, -0.252, 8.027], [-6.8, -9.339, 8.027], [0.242, -2.02, 8.027], [0.242, -11.107, 8.027], [-6.316, -4.292, 8.027], [-1.944, -8.835, 8.027], [-4.13, -6.564, 8.027], [-1.093, -3.408, 8.097], [-3.279, -1.136, 8.097], [-7.651, -5.68, 8.097], [-3.279, -10.223, 8.097], [-5.465, -7.951, 8.097], [-4.372, -4.544, 8.097], [-6.558, -2.272, 8.097], [-2.186, -6.815, 8.097], [0.0, 0.0, 8.097], [0.0, -9.087, 8.097], [-2.186, -2.272, 7.0], [-2.186, -11.359, 7.0], [0.0, -4.544, 7.0], [-4.372, -9.087, 7.0], [-6.558, -6.815, 7.0]]}, "structure_after_dft": {"cell_A": [[-8.744, 0.0, 0.0], [2.186, -11.359, 0.0], [0.0, 0.0, 35.472]], "symbols": ["Bi", "Bi", "Te", "Te", "Te", "Bi", "Bi", "Te", "Te", "Te", "Bi", "Bi", "Te", "Te", "Te", "Bi", "Bi", "Te", "Te", "Te", "Bi", "Bi", "Te", "Te", "Te", "Bi", "Bi", "Te", "Te", "Te", "O", "O", "O", "O", "O", "O", "O", "O", "O", "O", "O", "O", "O", "O", "O", "Ru", "Ru", "Ru", "Ru", "Ru", "Ru", "Ru", "Ru", "Ru", "Ru", "O", "O", "O", "O", "O", "O", "O", "O", "O", "O", "O", "O", "O", "O", "O", "O", "O", "O", "O", "O", "Ru", "Ru", "Ru", "Ru", "Ru", "Ru", "Ru", "Ru", "Ru", "Ru", "O", "O", "O", "O", "O", "O", "O", "O", "O", "O", "O", "O", "O", "O", "O", "O", "O", "O", "O", "O", "Ru", "Ru", "Ru", "Ru", "Ru", "Ru", "Ru", "Ru", "Ru", "Ru", "O", "O", "O", "O", "O", "O", "O", "O", "O", "O", "O", "O", "O", "O", "O", "O", "O", "O", "O", "O", "Ru", "Ru", "Ru", "Ru", "Ru", "Ru", "Ru", "Ru", "Ru", "Ru", "O", "O", "O", "O", "O"], "positions_A": [[-10.576, -9.705, 26.648], [-10.564, -7.169, 22.467], [-8.439, -8.51, 24.575], [-10.614, -9.764, 20.75], [-10.597, -7.129, 28.332], [-12.779, -5.841, 26.674], [-12.714, -3.39, 22.484], [-10.587, -4.649, 24.517], [-12.836, -5.963, 20.949], [-12.786, -3.337, 28.357], [-6.224, -9.697, 26.608], [-6.219, -7.163, 22.631], [-4.015, -8.368, 24.6], [-6.089, -9.591, 20.844], [-6.229, -7.136, 28.333], [-8.39, -5.891, 26.604], [-8.41, -3.392, 22.447], [-6.254, -4.545, 24.54], [-8.379, -5.846, 20.714], [-8.387, -3.391, 28.322], [-10.568, -2.084, 26.615], [-10.559, 0.396, 22.388], [-8.43, -0.84, 24.599], [-10.631, -2.141, 20.577], [-10.581, 0.406, 28.366], [-6.219, -2.073, 26.606], [-6.163, 0.533, 22.616], [-3.972, -0.831, 24.584], [-6.203, -2.01, 20.846], [-6.237, 0.427, 28.36], [0.018, -9.06, 18.747], [-2.172, -6.803, 18.702], [-0.056, -0.045, 18.715], [-4.319, -4.494, 18.688], [-6.626, -2.346, 18.751], [-2.439, -0.273, 17.586], [-2.424, -9.359, 17.563], [-0.236, -2.562, 17.574], [-4.609, -7.094, 17.6], [-6.78, -4.835, 17.577], [-6.324, -8.8, 17.574], [0.245, -6.537, 17.54], [-4.144, -11.072, 17.612], [-1.919, -4.254, 17.591], [-4.138, -1.976, 17.61], [1.077, -10.218, 17.6], [-1.084, -7.951, 17.589], [-7.685, -1.12, 17.589], [-3.247, -5.667, 17.582], [-5.439, -3.417, 17.574], [-4.375, 0.013, 17.482], [-4.376, -9.083, 17.483], [-2.179, -2.265, 17.549], [-6.553, -6.815, 17.472], [0.014, -4.549, 17.489], [0.0, -9.087, 16.331], [-2.186, -6.815, 16.331], [0.0, 0.0, 16.331], [-4.372, -4.544, 16.331], [-6.558, -2.272, 16.331], [-6.558, -6.815, 15.619], [0.0, -4.544, 15.619], [-4.372, -9.087, 15.619], [-2.186, -2.272, 15.619], [-4.372, 0.0, 15.619], [-6.8, -9.339, 14.416], [-0.242, -7.067, 14.416], [-6.8, -0.252, 14.416], [-2.428, -4.795, 14.416], [-4.614, -2.524, 14.416], [-4.13, -6.564, 14.416], [-6.316, -4.292, 14.416], [-1.944, -8.835, 14.416], [0.242, -2.02, 14.416], [0.242, -11.107, 14.416], [-5.465, -7.951, 14.416], [1.093, -5.68, 14.416], [-3.279, -10.223, 14.416], [-1.093, -3.408, 14.416], [-3.279, -1.136, 14.416], [0.0, -9.087, 14.416], [-2.186, -6.815, 14.416], [0.0, 0.0, 14.416], [-4.372, -4.544, 14.416], [-6.558, -2.272, 14.416], [-6.558, -6.815, 13.196], [0.0, -4.544, 13.196], [-4.372, -9.087, 13.196], [-2.186, -2.272, 13.196], [-4.372, 0.0, 13.196], [-4.372, -4.544, 12.484], [-6.558, -2.272, 12.484], [-2.186, -6.815, 12.484], [0.0, 0.0, 12.484], [0.0, -9.087, 12.484], [-4.614, -7.067, 11.263], [-6.8, -4.795, 11.263], [-2.428, -9.339, 11.263], [-0.242, -2.524, 11.263], [-2.428, -0.252, 11.263], [-1.944, -4.292, 11.263], [-4.13, -2.02, 11.263], [0.242, -6.564, 11.263], [-4.13, -11.107, 11.263], [-6.316, -8.835, 11.263], [-3.279, -5.68, 11.264], [-5.465, -3.408, 11.264], [-1.093, -7.951, 11.264], [-7.651, -1.136, 11.264], [1.093, -10.223, 11.264], [-6.558, -6.815, 11.264], [0.0, -4.544, 11.264], [-4.372, -9.087, 11.264], [-2.186, -2.272, 11.264], [-4.372, 0.0, 11.264], [-4.372, -4.544, 10.029], [-6.558, -2.272, 10.029], [-2.186, -6.815, 10.029], [0.0, 0.0, 10.029], [0.0, -9.087, 10.029], [-2.186, -2.272, 9.378], [-2.186, -11.359, 9.378], [0.0, -4.544, 9.378], [-4.372, -9.087, 9.378], [-6.558, -6.815, 9.378], [-2.428, -4.795, 8.063], [-4.614, -2.524, 8.063], [-0.242, -7.067, 8.063], [-6.8, -0.252, 8.063], [-6.8, -9.339, 8.063], [0.242, -2.02, 8.063], [0.242, -11.107, 8.063], [-6.316, -4.292, 8.063], [-1.944, -8.835, 8.063], [-4.13, -6.564, 8.063], [-1.093, -3.408, 8.132], [-3.279, -1.136, 8.132], [-7.651, -5.68, 8.132], [-3.279, -10.223, 8.132], [-5.465, -7.951, 8.132], [-4.372, -4.544, 8.132], [-6.558, -2.272, 8.132], [-2.186, -6.815, 8.132], [0.0, 0.0, 8.132], [0.0, -9.087, 8.132], [-2.186, -2.272, 7.05], [-2.186, -11.359, 7.05], [0.0, -4.544, 7.05], [-4.372, -9.087, 7.05], [-6.558, -6.815, 7.05]]}}], "notes_on_the_results": {"notes": ["a negative electron barrier means that there is none, and its size is overstated, by up to 0.79 eV, since in the slab's own method, which has no spin–orbit coupling, that band begins to fill so much later", "some of the sheet's atoms lie about a bond's length from the contact's, so mixed states may lie in its gap"]}, "run_times": ["starting structure from the learned potential PET-MAD, 2 runs (120 to 150 atoms): 109 to 134 s each on 16 vCPUs (AMD EPYC).", "r²SCAN+rVV10 relaxation in our DFT code, 2 runs (120 to 150 atoms): 547 to 637 s each on 60 vCPUs (AMD EPYC).", "r²SCAN+rVV10 single point in our DFT code, 2 runs (120 to 150 atoms): 240 to 314 s each on 60 vCPUs (AMD EPYC).", "r²SCAN+rVV10 single points on the whole and its two parts in our DFT code, 2 runs (120 to 150 atoms): 251 to 304 s each on 60 vCPUs (AMD EPYC).", "HSE06 run on the free sheet of Bi₂Te₃ for its spin–orbit shifts, without the coupling, started from r²SCAN, in our DFT code (5 atoms): 61 s on 16 vCPUs (Intel Xeon).", "HSE06 run on the free sheet of Bi₂Te₃ for its spin–orbit shifts, with the coupling, started from r²SCAN, in our DFT code (5 atoms): 1,877 s on 16 vCPUs (Intel Xeon)."]}